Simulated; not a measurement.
{"formula": "C6H10CuLi2O11", "space_group": "P-1", "property": "electric field gradients and quadrupole couplings", "method": {"name": "r²SCAN+rVV10", "program": "dft", "known_error": "In our tests on 74 crystals, none a known magnet or with a U, 83 quadrupole couplings lay typically 10% from the measured ones, but small ones can be far off, and in four salts with nearly degenerate d orbitals Fe's Mössbauer splittings were mostly 1.6 to 3 times too large."}, "notes": ["The gradients are for atoms at rest. Vzz is the tensor's principal value of largest size. A coupling is the size of eQVzz/h, for the isotope's tabulated quadrupole moment Q (Stone, IAEA, INDC(NDS)-0833, 2021). A site's number counts its element's sites in the structure's order.", "The gradients are those of the magnetic state, whose order, uneven filling of the orbitals or slight distortion can give a site a gradient or an asymmetry that the structure's symmetry forbids. Where it makes a site's atoms differ, the largest is given. An NQR line leaves out the hyperfine field of that order, which would split it.", "Our tests had no ²H. Where water or a CH₃, NH₃ or NH₄ group turns, a measured coupling is an average, and can be far smaller.", "The remaining notes are on the crystal's structure and ground state.", "r²SCAN binds monovalent Cu in oxides too weakly against divalent Cu and the metal, by about 0.1 eV for each Cu atom in our test against measurement. So it makes Cu₂O unstable against CuO and Cu, though the real one is stable.", "Without a U, the gap in r²SCAN+rVV10 of a compound with moments on an open d shell can be several times too narrow.", "r²SCAN+rVV10 can choose the wrong magnetic order, or give one to a crystal that really has none."], "caution": "Some of these results are doubtful; see the notes after them.", "structure": {"cell": {"a": 6.578, "b": 8.73, "c": 10.64, "alpha": 79.41, "beta": 73.54, "gamma": 69.71}, "sites": [["Li", "2i", 0.0159, 0.3448, 0.0613], ["Li", "2i", 0.2091, -0.0013, 0.5025], ["Cu", "2i", 0.2922, 0.3244, 0.5169], ["H", "2i", 0.098, 0.0464, 0.2978], ["H", "2i", 0.1231, 0.8568, 0.3267], ["H", "2i", 0.1616, 0.7543, 0.0808], ["H", "2i", 0.1949, 0.849, 0.9368], ["H", "2i", 0.2864, 0.4673, 0.1159], ["H", "2i", 0.2611, 0.6757, 0.6028], ["H", "2i", 0.3093, 0.8042, 0.6688], ["H", "2i", 0.3203, 0.1346, 0.9145], ["H", "2i", 0.4992, 0.3713, 0.1997], ["H", "2i", 0.4589, 0.8388, 0.2186], ["C", "2i", 0.225, 0.281, 0.2709], ["C", "2i", 0.2372, 0.5626, 0.2976], ["C", "2i", 0.248, 0.3597, 0.7893], ["C", "2i", 0.3176, 0.4215, 0.2131], ["C", "2i", 0.3275, 0.0657, 0.7308], ["C", "2i", 0.3618, 0.1767, 0.8106], ["O", "2i", 0.0898, 0.9578, 0.3688], ["O", "2i", 0.1223, 0.7738, 0.9959], ["O", "2i", 0.1548, 0.2218, 0.1995], ["O", "2i", 0.1665, 0.4374, 0.8893], ["O", "2i", 0.1872, 0.7048, 0.2402], ["O", "2i", 0.2257, 0.2243, 0.3898], ["O", "2i", 0.2251, 0.5376, 0.4203], ["O", "2i", 0.2455, 0.4303, 0.6736], ["O", "2i", 0.3046, 0.9314, 0.7837], ["O", "2i", 0.3354, 0.1072, 0.6082], ["O", "2i", 0.3315, 0.761, 0.585]], "relaxed_in": "r²SCAN+rVV10", "starting_structure": "a measured one from the Crystallography Open Database"}, "values": {"sites": {"Li1": {"Vzz_1e21_V_per_m2": -0.105, "asymmetry": 0.55, "isotope": "7Li", "quadrupole_coupling_size_MHz": 0.101, "highest_NQR_line_MHz": 0.053}, "Li2": {"Vzz_1e21_V_per_m2": -0.104, "asymmetry": 0.59, "isotope": "7Li", "quadrupole_coupling_size_MHz": 0.101, "highest_NQR_line_MHz": 0.053}, "Cu": {"Vzz_1e21_V_per_m2": -13.9, "asymmetry": 0.27, "Vzz_axis": "at 87° to its shortest bond (to O)", "isotope": "63Cu", "quadrupole_coupling_size_MHz": 73.9, "highest_NQR_line_MHz": 37.4}, "H1": {"Vzz_1e21_V_per_m2": 3.36, "asymmetry": 0.11, "isotope": "2H", "quadrupole_coupling_size_MHz": 0.232, "highest_NQR_line_MHz": 0.18}, "H2": {"Vzz_1e21_V_per_m2": 2.94, "asymmetry": 0.12, "isotope": "2H", "quadrupole_coupling_size_MHz": 0.203, "highest_NQR_line_MHz": 0.159}, "H3": {"Vzz_1e21_V_per_m2": 3.42, "asymmetry": 0.13, "isotope": "2H", "quadrupole_coupling_size_MHz": 0.236, "highest_NQR_line_MHz": 0.185}, "H4": {"Vzz_1e21_V_per_m2": 3.59, "asymmetry": 0.12, "isotope": "2H", "quadrupole_coupling_size_MHz": 0.248, "highest_NQR_line_MHz": 0.194}, "H5": {"Vzz_1e21_V_per_m2": 2.75, "asymmetry": 0.05, "isotope": "2H", "quadrupole_coupling_size_MHz": 0.19, "highest_NQR_line_MHz": 0.145}, "H6": {"Vzz_1e21_V_per_m2": 3.97, "asymmetry": 0.1, "isotope": "2H", "quadrupole_coupling_size_MHz": 0.274, "highest_NQR_line_MHz": 0.212}, "H7": {"Vzz_1e21_V_per_m2": 3.24, "asymmetry": 0.11, "isotope": "2H", "quadrupole_coupling_size_MHz": 0.224, "highest_NQR_line_MHz": 0.174}, "H8": {"Vzz_1e21_V_per_m2": 2.79, "asymmetry": 0.06, "isotope": "2H", "quadrupole_coupling_size_MHz": 0.193, "highest_NQR_line_MHz": 0.147}, "H9": {"Vzz_1e21_V_per_m2": 2.71, "asymmetry": 0.01, "isotope": "2H", "quadrupole_coupling_size_MHz": 0.187, "highest_NQR_line_MHz": 0.141}, "H10": {"Vzz_1e21_V_per_m2": 2.67, "asymmetry": 0.01, "isotope": "2H", "quadrupole_coupling_size_MHz": 0.184, "highest_NQR_line_MHz": 0.139}, "C1": {"Vzz_1e21_V_per_m2": 3.91, "asymmetry": 0.36}, "C2": {"Vzz_1e21_V_per_m2": 3.83, "asymmetry": 0.32}, "C3": {"Vzz_1e21_V_per_m2": 3.91, "asymmetry": 0.35}, "C4": {"Vzz_1e21_V_per_m2": -0.85, "asymmetry": 0.65}, "C5": {"Vzz_1e21_V_per_m2": 3.88, "asymmetry": 0.42}, "C6": {"Vzz_1e21_V_per_m2": -0.94, "asymmetry": 0.72}, "O1": {"Vzz_1e21_V_per_m2": -12.0, "asymmetry": 0.88, "isotope": "17O", "quadrupole_coupling_size_MHz": 7.43, "highest_NQR_line_MHz": 2.0}, "O2": {"Vzz_1e21_V_per_m2": -13.0, "asymmetry": 0.84, "isotope": "17O", "quadrupole_coupling_size_MHz": 8.07, "highest_NQR_line_MHz": 2.19}, "O3": {"Vzz_1e21_V_per_m2": -12.5, "asymmetry": 0.57, "isotope": "17O", "quadrupole_coupling_size_MHz": 7.75, "highest_NQR_line_MHz": 2.2}, "O4": {"Vzz_1e21_V_per_m2": -13.2, "asymmetry": 0.56, "isotope": "17O", "quadrupole_coupling_size_MHz": 8.17, "highest_NQR_line_MHz": 2.33}, "O5": {"Vzz_1e21_V_per_m2": -12.1, "asymmetry": 0.64, "isotope": "17O", "quadrupole_coupling_size_MHz": 7.49, "highest_NQR_line_MHz": 2.1}, "O6": {"Vzz_1e21_V_per_m2": 10.4, "asymmetry": 0.79, "isotope": "17O", "quadrupole_coupling_size_MHz": 6.41, "highest_NQR_line_MHz": 1.75}, "O7": {"Vzz_1e21_V_per_m2": 10.2, "asymmetry": 0.88, "isotope": "17O", "quadrupole_coupling_size_MHz": 6.32, "highest_NQR_line_MHz": 1.71}, "O8": {"Vzz_1e21_V_per_m2": 10.4, "asymmetry": 0.95, "isotope": "17O", "quadrupole_coupling_size_MHz": 6.42, "highest_NQR_line_MHz": 1.71}, "O9": {"Vzz_1e21_V_per_m2": -12.6, "asymmetry": 0.5, "isotope": "17O", "quadrupole_coupling_size_MHz": 7.81, "highest_NQR_line_MHz": 2.24}, "O10": {"Vzz_1e21_V_per_m2": 10.6, "asymmetry": 0.82, "isotope": "17O", "quadrupole_coupling_size_MHz": 6.53, "highest_NQR_line_MHz": 1.78}, "O11": {"Vzz_1e21_V_per_m2": -13.4, "asymmetry": 0.85, "isotope": "17O", "quadrupole_coupling_size_MHz": 8.3, "highest_NQR_line_MHz": 2.25}}}, "ground_state": {"method": "r²SCAN+rVV10", "program": "dft", "energy_above_hull_meV_per_atom": 74, "magnetic_order": "ferromagnetic", "kind_of_order_is_decided_in_this_method": false}, "notes_on_the_results": {"notes": ["By Löwdin's projections, Cu's d orbitals hold 9.27 electrons, and dxy + dx²−y² − (dxz + dyz)/2 − dz² is −0.62, with z along the axis of Vzz. These counts move charge from anions to cations, so they compare only between sites with like neighbours, and to about 0.03 electron. A positive imbalance makes Vzz more positive, but uneven p orbitals, which aren't counted, often outweigh it.", "Where the asymmetry is near 1, Vzz's sign and axis say little.", "The remaining notes are on the crystal's structure and ground state.", "Its volume ends 6% smaller than in the measured structure from which it began.", "The magnetic order is undecided, since the lowest states are too close to rank with confidence."]}, "run_times": {"this_property": ["r²SCAN+rVV10 single point with electric field gradients (60 atoms, 90 k-points, spin-polarised): 1.9 min on 16 vCPUs (AMD EPYC).", "r²SCAN+rVV10 single point (60 atoms, 90 k-points, spin-polarised): 2.5 min on 16 vCPUs (AMD EPYC).", "Together these used 70 vCPU-minutes."]}}